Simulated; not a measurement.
{"formula": "Hf3Co2Ni3", "space_group": "P-62m", "property": "magnetic ground state among collinear orders", "method": {"name": "r²SCAN", "program": "dft", "known_error": "On metals of V to Ni other than oxides and halides in our tests, it told rightly whether a magnet has a net moment or is an antiferromagnet in 82 of 96, made strong magnets' net moments 14% too large on average, and gave moments to 13 of 22 that have no magnetic order. Its competing phases and elements may have used any of our builds. Put on one zero, their energies agreed within 0.13 meV per atom in nine of ten, but about one magnetic run in fifty ended in another state."}, "notes": ["The values leave out spin–orbit coupling.", "r²SCAN puts the magnetic metals Cr, Fe and Co too low in energy beside many of their compounds, so one that has been made can seem unstable, most of all where that element is among its competing phases."], "structure": {"cell": {"a": 6.309, "c": 3.344}, "sites": [["Hf", "3f", 0.3837, 0, 0], ["Co", "2d", "1/3", "2/3", 0.5], ["Ni", "3g", 0.7734, 0, 0.5]], "relaxed_in": "r²SCAN", "starting_structure": "a calculated one from the Alexandria database"}, "values": {"magnetic_order": "none", "kind_of_order_is_decided_in_this_method": true, "net_moment_μB_per_formula_unit": 0.0}, "ground_state": {"method": "r²SCAN", "program": "dft", "energy_above_hull_meV_per_atom": 175}, "notes_on_the_results": {"notes": ["No lower state came from starting with parallel or opposed spins."]}}